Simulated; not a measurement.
{"formula": "RbCr4O8", "space_group": "I4/m", "property": "magnetic ordering temperature, exchange couplings and magnons", "method": {"name": "r²SCAN linear response, with a classical Monte Carlo", "program": "The DFT code and UppASD 6.0.2"}, "notes": ["The spins are turned slightly, with all the electrons free to relax, and the energy is mapped on E = −Σ J e·e over pairs of unit vectors, so a positive J favours parallel spins.", "The response leaves out the U with which the crystal was relaxed.", "The Curie–Weiss temperature is much rougher than an ordering temperature, and can have the wrong sign where couplings compete.", "A coupling's neighbours are the number of such pairs that an atom of its first site has, on average.", "The remaining notes are on the crystal's structure and ground state.", "r²SCAN+U can choose the wrong magnetic order, or give one to a crystal that really has none."], "caution": "Some of these results are doubtful; see the notes after them.", "values": {"curie_temperature_K": 506, "mean_field_temperature_K": 795, "curie_weiss_temperature_K": 795, "model_keeps_the_order": true, "magnon_bandwidth_meV": 279, "spin_wave_stiffness_meV_Å2": 213, "exchange_stiffness_pJ_per_m": 5.4, "mean_spins_with_what_they_induce_μB": {"Cr": 2.25}, "chief_couplings": [{"pair": "Cr–Cr", "distance_Å": 2.96, "neighbours": 2, "J_meV": 27.4}, {"pair": "Cr–Cr", "distance_Å": 2.96, "neighbours": 2, "J_meV": 14.4}, {"pair": "Cr–Cr", "distance_Å": 3.44, "neighbours": 4, "J_meV": 31.7}, {"pair": "Cr–Cr", "distance_Å": 4.39, "neighbours": 1, "J_meV": 3.4}, {"pair": "Cr–Cr", "distance_Å": 5.15, "neighbours": 2, "J_meV": -2.1}, {"pair": "Cr–Cr", "distance_Å": 5.42, "neighbours": 4, "J_meV": -0.9}, {"pair": "Cr–Cr", "distance_Å": 5.93, "neighbours": 2, "J_meV": -1.4}, {"pair": "Cr–Cr", "distance_Å": 5.93, "neighbours": 4, "J_meV": 0.1}]}, "measured": ["Measured: Curie temperature 295 K."], "structure": {"cell": {"a": 9.82, "c": 2.963}, "sites": [["Rb", "2a", 0, 0, 0], ["Cr", "8h", 0.1533, 0.3375, 0], ["O", "8h", 0.0385, 0.663, 0], ["O", "8h", 0.2947, 0.6556, 0]], "relaxed_in": "r²SCAN+U (U = 1 eV on Cr)", "starting_structure": "a measured one from the Crystallography Open Database"}, "ground_state": {"method": "r²SCAN+U", "program": "dft", "energy_above_hull_meV_per_atom": 19, "magnetic_order": "ferromagnetic"}, "notes_on_the_results": {"notes": ["An oxide or a halide without a gap is often a false metal, whose couplings can be far from the real crystal's.", "In this calculation it is a metal.", "All of one atom's couplings add up to: Cr +206 meV. The model fades them out between 12 and 24 Å, and each sum is of the faded ones, though the chief couplings are given whole.", "In the model this order is stable against every small turn, so no spiral, canting or other order lies lower.", "The magnons are from linear spin-wave theory without anisotropy. Their stiffness is the geometric mean of three principal values that run from 180 to 300 meV Å². The higher magnons would be broadened by the electrons' spin flips.", "The response is on a k-mesh of 625 points, with a smearing of 0.1 eV.", "A metal's distant couplings converge slowly. In our test on 142 metals of up to 16 atoms, by the force theorem, a k-mesh 1.5 times as fine, with the couplings faded out by 36 Å, changed the mean-field temperature by a median 1%. It changed those stiffnesses and magnon speeds that we would give as values by a median 3%, and one in ten by over 14%, and it reversed the order's stability against small turns in 9 of the metals.", "The remaining notes are on the crystal's structure and ground state.", "The crystal's relaxation began in space group C2/m with 13 atoms in the primitive cell, and ended within 0.03 Å of the higher symmetry of space group I4/m.", "The crystal comes out as a metal with its U, which suits insulators: a U favours moments, and an order of charges or orbitals that would open a gap can be missed."]}, "run_times": {"this_property": ["r²SCAN single point (13 atoms, 96 k-points, spin-polarised, light settings): 57 s on 4 vCPUs (AMD EPYC).", "r²SCAN single point with exchange couplings (13 atoms, 625 k-points, spin-polarised): 12 min on 8 vCPUs (Intel Xeon).", "UppASD, classical Heisenberg Monte Carlo temperature scan with the model's ground state and spin waves (4 spins and 3,276 couplings per cell, supercells of some thousands of spins): 4.6 min on 2 vCPUs (AMD EPYC).", "Together these used 1.9 vCPU-hours."]}}